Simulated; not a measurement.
{"material": "IrSi on GaAs(001)", "family": "semiconductors under one contact", "design": {"semiconductor": "GaAs", "face": "(001)", "contact": "IrSi"}, "name": "IrSi on GaAs(001)", "semiconductor": "GaAs", "semiconductor_face": "(001)", "contact": "IrSi", "contact_structure": "MnP type", "contact_space_group": "Pnma", "spin": "none, so any magnetic order is left out", "terminating_element": null, "segregated_element": null, "method": "Periodic cells of alternating semiconductor and contact, each with two interfaces and its own orientation of the contact, which takes the strain. The learned potential PET-MAD chose each cell's endings and arrangement. Our DFT code then relaxed all but the semiconductor's middle in r²SCAN (PAW, 480 eV). A barrier joins r²SCAN's Fermi level to the bulk's HSE06 band edges through the electrostatic potential in that middle, with spin–orbit coupling in the valence edge. It and the interface energy are means of the cell's two interfaces. The interface energy is against the bulk semiconductor and the strained contact, whose strain energy is the learned potential's, at the chemical potentials given, and against the pure element for any added atoms. A relaxation has settled once its forces are under 0.12 eV/Å and the next step promises under 0.03 eV, or once they are under 0.35 eV/Å and two steps have gained under 0.03 eV.", "check_against_measurements": {"summary": "The calculated electron barriers were compared with 84 published values, for cleanly laid metals and a few silicides on 16 semiconductors, and their difference between two semiconductors under one contact was 0.42 eV off (root mean square), or 0.38 eV without two partly finished cases. Diamond, SiC, GaN and ZnO were then set aside, as their barriers had been 0.6 to 1.2 eV off in separate checks of changing the contact, and on the other eleven it was 0.30 eV off, against 0.58 eV for predicting none, with barriers that were 0.16 eV too low on average, and nearly 0.4 eV on ZnS, ZnTe and CdTe. The difference between two contacts on one III–V crystal was worse than predicting none, and so was that between two nitrides or other such compounds on Si or Ge. On Ge, counting a later comparison, six of the seven contacts that were calculated under 0.35 eV measure 0.49 to 0.60. The ordered alloys, InAs, GaSb, AlSb, AlP, BP, BAs, BeTe, CdSe, the polar faces of CdS, compound contacts on any of these but Si and Ge, hole barriers, interface energies and the effect of changing the face are unchecked.", "properties": {"electron barrier": {"bar": "missed, with an error in a change of 0.42 eV, against a bar of 0.40 and 1.50 for predicting no change, once two partly finished cases are counted", "least_change_taken_as_resolved": "0.45 eV"}}, "failed": {"a barrier's change between two contacts on one III–V crystal": "an error in a change of 0.22 eV, against a bar of 0.40 and 0.17 for predicting no change", "a barrier's change between two nitrides or other such compounds on Si or Ge": "an error in a change of 0.36 eV, against a bar of 0.40 and 0.26 for predicting no change"}}, "notes": ["arsenic's chemical potential is against its layers as r²SCAN relaxed them, which lie much further apart than in grey arsenic", "every interface is clean and at 0 K; the search lets the outer 3 to 4 Å of each crystal mix, which for a reactive metal can take up most or all of the contact, as that may be only 11 Å thick", "the search is short and can miss the lowest arrangement, and the barriers have no image lowering or band bending", "the k-mesh is shifted to leave out the zone's centre, so states at a band's very edge aren't sampled; a negative barrier means that the Fermi level lies in the band, and its size is rough", "VASP supplied the band edges' small steps from the k-mesh to the true extrema, and the spin–orbit shift"], "caution": "Some of these results are doubtful; see the notes after them.", "electron_barrier_eV": 0.69, "hole_barrier_eV": 0.53, "hse06_band_gap_eV": 1.23, "interface_energy_J_per_m2": 1.51, "values_are": "means over the cells", "cells_without_a_result": 0, "barrier_standard_error_eV": 0.08, "barrier_standard_error_is": "from the 0.14 eV by which such a contact's cells usually scatter", "chemical_potentials_against_the_elements_eV": {"Ga": -0.45, "As": -0.45, "Ir": -0.73, "Si": -0.73}, "cells": [{"contact_face": "(110)", "contact_strains_percent": [1.2, -1.4], "area_angstrom2": 80.4, "formula": "As38Ga39Ir40Si36", "electron_barrier_eV": 0.74, "hole_barrier_eV": 0.49, "interface_energy_J_per_m2": 1.34, "rough_electron_barriers_at_the_semiconductors_upper_and_lower_faces_from_the_field_in_its_middle_eV": [0.8, 0.67], "k_mesh": [4, 4, 1], "largest_force_eV_per_angstrom": 0.06, "relaxation_settled": true, "thickest_mixed_layer_angstrom": 0.0, "contact_atoms": 76, "contact_atoms_over_3.6_angstrom_from_the_semiconductors": 44, "structure_from_the_learned_potential": {"lattice_angstrom": [[4.01, 8.019, 0.0], [-8.019, 4.01, 0.0], [-0.878, 3.573, 35.144]], "species": ["Ir", "Ir", "Ir", "Ir", "Si", "Si", "Si", "Si", "Ir", "Ir", "Ir", "Ir", "Si", "Si", "Si", "Si", "Ir", "Ir", "Ir", "Ir", "Ga", "Ga", "Ga", "Ga", "As", "As", "As", "As", "As", "Ga", "Ga", "Ga", "Ga", "Ga", "As", "As", "As", "As", "As", "Ga", "Ga", "Ga", "Ga", "Ga", "As", "As", "As", "As", "As", "Ga", "Ga", "Ga", "Ga", "Ga", "As", "As", "As", "As", "As", "Ga", "Ga", "Ga", "Ga", "Ga", "As", "As", "As", "As", "As", "Ga", "Ga", "Ga", "Ga", "Ga", "As", "As", "As", "As", "As", "Ga", "Ga", "Ga", "Ga", "Ga", "As", "As", "As", "As", "As", "Ga", "Ga", "Ga", "Ga", "Ga", "As", "As", "As", "Ir", "Ir", "Ir", "Ir", "Si", "Si", "Si", "Si", "Ir", "Ir", "Ir", "Ir", "Si", "Si", "Si", "Si", "Ir", "Ir", "Ir", "Ir", "Si", "Si", "Si", "Si", "Ir", "Ir", "Ir", "Ir", "Si", "Si", "Si", "Si", "Ir", "Ir", "Ir", "Ir", "Si", "Si", "Si", "Si", "Ir", "Ir", "Ir", "Ir", "Si", "Si", "Si", "Si", "Ir", "Ir", "Ir", "Ir", "Si", "Si", "Si", "Si"], "cartesian_positions_angstrom": [[-3.615, 6.018, -13.508], [-1.629, 9.996, -13.49], [0.337, 3.965, -13.496], [2.408, 7.968, -13.319], [-1.805, 7.565, -13.003], [0.208, 1.551, -12.867], [-1.699, 4.855, -12.547], [-3.696, 11.009, -12.325], [-5.82, 4.465, -12.242], [-3.902, 8.582, -12.234], [0.142, 6.433, -12.141], [-1.897, 2.449, -12.059], [1.743, 4.652, -11.679], [-4.312, 2.623, -11.497], [-4.572, 6.532, -11.314], [1.174, 8.377, -11.14], [-1.247, 8.64, -10.927], [1.088, 2.629, -10.806], [-3.296, 4.625, -10.764], [2.663, 6.434, -10.511], [-1.425, 6.113, -10.168], [-2.985, 10.025, -9.858], [-5.642, 4.897, -9.719], [-1.073, 2.096, -9.675], [1.87, 4.332, -8.982], [2.199, 8.001, -8.598], [-2.209, 3.979, -8.602], [-1.793, 7.895, -8.558], [-6.082, 3.437, -7.991], [-4.096, 7.982, -7.366], [-0.032, 4.26, -7.305], [0.158, 8.042, -7.133], [-0.056, 0.052, -6.872], [-3.958, 3.931, -6.904], [-3.957, 1.926, -5.595], [-4.026, 6.062, -5.727], [-4.055, 9.934, -5.688], [-0.019, 2.18, -5.726], [0.014, 6.072, -5.678], [2.005, 6.015, -4.253], [-2.005, 2.005, -4.253], [-2.005, 6.015, -4.253], [-2.005, 10.024, -4.253], [-6.015, 6.015, -4.253], [2.005, 8.019, -2.835], [-2.005, 4.01, -2.835], [-2.005, 8.019, -2.835], [-6.015, 4.01, -2.835], [2.005, 4.01, -2.835], [-4.01, 8.019, -1.418], [4.01, 8.019, -1.418], [0.0, 4.01, -1.418], [0.0, 8.019, -1.418], [-4.01, 4.01, -1.418], [-4.01, 10.024, 0.0], [0.0, 2.005, 0.0], [0.0, 6.015, 0.0], [-4.01, 2.005, 0.0], [-4.01, 6.015, 0.0], [-2.005, 6.015, 1.418], [-2.005, 10.024, 1.418], [-6.015, 6.015, 1.418], [2.005, 6.015, 1.418], [-2.005, 2.005, 1.418], [-2.005, 8.019, 2.835], [-6.015, 4.01, 2.835], [2.005, 4.01, 2.835], [2.005, 8.019, 2.835], [-2.005, 4.01, 2.835], [0.0, 4.01, 4.253], [0.0, 8.019, 4.253], [-4.01, 4.01, 4.253], [-4.01, 8.019, 4.253], [0.0, 0.0, 4.253], [0.018, 5.985, 5.687], [-4.055, 2.016, 5.66], [-4.008, 6.009, 5.674], [-4.014, 10.045, 5.682], [0.035, 2.004, 5.674], [-2.016, 1.995, 6.997], [-1.998, 5.99, 7.086], [2.021, 6.0, 7.125], [-2.037, 10.102, 7.131], [-5.986, 6.002, 7.138], [-2.038, 8.038, 8.428], [1.854, 8.061, 8.453], [-2.063, 3.932, 8.469], [-5.824, 7.99, 8.605], [-5.976, 4.062, 8.657], [0.049, 4.09, 9.718], [3.859, 8.067, 9.78], [-0.149, 8.358, 9.965], [-3.787, 7.572, 10.134], [-3.891, 3.848, 10.226], [-0.727, 6.05, 10.976], [-0.488, 2.164, 11.363], [-3.116, 9.8, 11.402], [-3.006, 5.954, 11.866], [-0.564, 9.948, 11.926], [1.28, 3.798, 12.001], [3.446, 7.762, 12.184], [-5.331, 6.017, 12.431], [0.922, 8.094, 12.434], [2.305, 5.845, 12.804], [-3.632, 3.888, 12.8], [-4.063, 8.136, 13.238], [-0.038, 6.0, 13.338], [-1.96, 1.993, 13.325], [-5.98, 3.955, 13.478], [-2.159, 9.568, 13.791], [-0.136, 3.567, 13.825], [-2.158, 6.949, 14.063], [-0.046, 0.916, 14.275], [-2.237, 4.484, 14.63], [-0.229, 8.499, 14.636], [-4.259, 10.483, 14.753], [-6.224, 6.447, 14.774], [-4.603, 4.581, 15.247], [1.354, 6.601, 15.244], [-5.111, 8.414, 15.555], [-3.074, 2.431, 15.599], [-3.492, 6.561, 16.044], [2.49, 8.552, 16.133], [-1.478, 10.537, 16.125], [0.473, 4.548, 16.089], [-1.633, 8.068, 16.563], [0.344, 2.073, 16.663], [-3.576, 11.441, 16.992], [-1.61, 5.427, 16.972], [-3.749, 8.977, 17.444], [-1.732, 2.946, 17.55], [-5.736, 4.962, 17.526], [0.272, 6.96, 17.523], [-4.125, 3.084, 18.014], [1.862, 5.076, 18.001], [-4.6, 6.931, 18.367], [1.404, 8.919, 18.403], [-3.0, 5.056, 18.87], [3.024, 7.036, 18.895], [-1.004, 9.045, 18.872], [0.992, 3.032, 18.922], [-1.165, 6.562, 19.388], [-7.182, 4.596, 19.424], [-3.054, 9.946, 19.743], [-1.132, 3.935, 19.86], [-3.24, 7.476, 20.266], [-1.27, 1.487, 20.295], [-5.203, 3.476, 20.264], [0.759, 5.457, 20.281], [0.359, 9.628, 20.798], [-5.62, 7.605, 20.769], [-4.102, 5.433, 21.19], [1.868, 7.43, 21.115]]}, "structure_relaxed_in_r2scan": {"lattice_angstrom": [[4.01, 8.019, 0.0], [-8.019, 4.01, 0.0], [-0.879, 3.653, 35.122]], "species": ["Ir", "Ir", "Ir", "Ir", "Si", "Si", "Si", "Si", "Ir", "Ir", "Ir", "Ir", "Si", "Si", "Si", "Si", "Ir", "Ir", "Ir", "Ir", "Ga", "Ga", "Ga", "Ga", "As", "As", "As", "As", "As", "Ga", "Ga", "Ga", "Ga", "Ga", "As", "As", "As", "As", "As", "Ga", "Ga", "Ga", "Ga", "Ga", "As", "As", "As", "As", "As", "Ga", "Ga", "Ga", "Ga", "Ga", "As", "As", "As", "As", "As", "Ga", "Ga", "Ga", "Ga", "Ga", "As", "As", "As", "As", "As", "Ga", "Ga", "Ga", "Ga", "Ga", "As", "As", "As", "As", "As", "Ga", "Ga", "Ga", "Ga", "Ga", "As", "As", "As", "As", "As", "Ga", "Ga", "Ga", "Ga", "Ga", "As", "As", "As", "Ir", "Ir", "Ir", "Ir", "Si", "Si", "Si", "Si", "Ir", "Ir", "Ir", "Ir", "Si", "Si", "Si", "Si", "Ir", "Ir", "Ir", "Ir", "Si", "Si", "Si", "Si", "Ir", "Ir", "Ir", "Ir", "Si", "Si", "Si", "Si", "Ir", "Ir", "Ir", "Ir", "Si", "Si", "Si", "Si", "Ir", "Ir", "Ir", "Ir", "Si", "Si", "Si", "Si", "Ir", "Ir", "Ir", "Ir", "Si", "Si", "Si", "Si"], "cartesian_positions_angstrom": [[-3.6, 5.97, -13.47], [-1.656, 9.946, -13.504], [0.329, 3.938, -13.486], [2.379, 7.926, -13.297], [-1.807, 7.511, -13.016], [0.171, 1.51, -12.864], [-1.698, 4.846, -12.518], [-3.686, 10.965, -12.365], [-5.815, 4.447, -12.248], [-3.91, 8.539, -12.206], [0.134, 6.403, -12.094], [-1.925, 2.425, -12.04], [1.735, 4.628, -11.642], [-4.318, 2.611, -11.546], [-4.601, 6.516, -11.267], [1.168, 8.357, -11.109], [-1.246, 8.627, -10.93], [1.028, 2.587, -10.833], [-3.331, 4.628, -10.756], [2.699, 6.439, -10.547], [-1.368, 6.042, -10.097], [-2.978, 10.031, -9.876], [-5.694, 4.903, -9.708], [-1.14, 2.193, -9.644], [1.859, 4.314, -8.937], [2.222, 8.047, -8.626], [-2.235, 4.052, -8.551], [-1.764, 7.895, -8.571], [-6.053, 3.413, -7.989], [-4.094, 8.008, -7.384], [-0.006, 4.246, -7.272], [0.195, 8.055, -7.154], [-0.039, 0.043, -6.882], [-3.972, 3.967, -6.856], [-3.958, 1.929, -5.598], [-4.027, 6.099, -5.712], [-4.057, 9.932, -5.683], [-0.015, 2.171, -5.721], [0.014, 6.088, -5.673], [2.005, 6.015, -4.253], [-2.005, 2.005, -4.253], [-2.005, 6.015, -4.253], [-2.005, 10.024, -4.253], [-6.015, 6.015, -4.253], [2.005, 8.019, -2.835], [-2.005, 4.01, -2.835], [-2.005, 8.019, -2.835], [-6.015, 4.01, -2.835], [2.005, 4.01, -2.835], [-4.01, 8.019, -1.418], [4.01, 8.019, -1.418], [0.0, 4.01, -1.418], [0.0, 8.019, -1.418], [-4.01, 4.01, -1.418], [-4.01, 10.024, 0.0], [0.0, 2.005, 0.0], [0.0, 6.015, 0.0], [-4.01, 2.005, 0.0], [-4.01, 6.015, 0.0], [-2.005, 6.015, 1.418], [-2.005, 10.024, 1.418], [-6.015, 6.015, 1.418], [2.005, 6.015, 1.418], [-2.005, 2.005, 1.418], [-2.005, 8.019, 2.835], [-6.015, 4.01, 2.835], [2.005, 4.01, 2.835], [2.005, 8.019, 2.835], [-2.005, 4.01, 2.835], [0.0, 4.01, 4.253], [0.0, 8.019, 4.253], [-4.01, 4.01, 4.253], [-4.01, 8.019, 4.253], [0.0, 0.0, 4.253], [0.028, 5.985, 5.674], [-4.035, 2.02, 5.661], [-3.994, 6.003, 5.671], [-4.0, 10.047, 5.667], [0.04, 1.999, 5.669], [-1.998, 2.0, 7.014], [-1.976, 5.97, 7.082], [2.038, 5.994, 7.099], [-2.022, 10.103, 7.121], [-5.977, 5.987, 7.126], [-1.985, 8.035, 8.399], [1.866, 8.043, 8.447], [-2.019, 3.934, 8.498], [-5.783, 7.988, 8.553], [-5.97, 4.047, 8.662], [0.138, 4.106, 9.721], [3.854, 8.098, 9.802], [-0.113, 8.347, 9.958], [-3.746, 7.595, 10.082], [-3.907, 3.88, 10.218], [-0.73, 6.028, 11.006], [-0.541, 2.162, 11.32], [-3.12, 9.801, 11.398], [-3.042, 5.941, 11.825], [-0.574, 9.904, 11.95], [1.234, 3.748, 12.064], [3.431, 7.732, 12.216], [-5.333, 5.989, 12.376], [0.939, 8.045, 12.397], [2.273, 5.802, 12.796], [-3.672, 3.874, 12.795], [-4.074, 8.139, 13.233], [-0.049, 5.99, 13.378], [-1.997, 1.986, 13.312], [-6.011, 3.958, 13.442], [-2.18, 9.572, 13.816], [-0.216, 3.558, 13.847], [-2.145, 6.973, 14.068], [-0.062, 0.932, 14.278], [-2.282, 4.51, 14.598], [-0.221, 8.52, 14.631], [-4.276, 10.49, 14.764], [-6.259, 6.471, 14.74], [-4.637, 4.588, 15.229], [1.337, 6.615, 15.248], [-5.162, 8.431, 15.552], [-3.074, 2.472, 15.608], [-3.521, 6.603, 15.986], [2.466, 8.579, 16.124], [-1.487, 10.542, 16.14], [0.429, 4.56, 16.097], [-1.647, 8.073, 16.547], [0.345, 2.094, 16.651], [-3.59, 11.475, 16.992], [-1.675, 5.444, 16.985], [-3.768, 9.023, 17.396], [-1.726, 2.96, 17.58], [-5.722, 4.982, 17.52], [0.25, 6.967, 17.537], [-4.121, 3.099, 18.004], [1.853, 5.077, 17.991], [-4.568, 6.958, 18.353], [1.382, 8.937, 18.4], [-3.008, 5.041, 18.942], [2.985, 7.061, 18.892], [-1.035, 9.066, 18.86], [0.992, 3.036, 18.942], [-1.181, 6.573, 19.398], [-7.212, 4.603, 19.389], [-3.089, 9.969, 19.734], [-1.11, 3.952, 19.861], [-3.233, 7.496, 20.291], [-1.277, 1.514, 20.299], [-5.228, 3.511, 20.225], [0.766, 5.475, 20.303], [0.342, 9.666, 20.779], [-5.595, 7.635, 20.751], [-4.123, 5.456, 21.183], [1.862, 7.465, 21.123]]}}, {"contact_face": "(100)", "contact_strains_percent": [1.2, -2.6], "area_angstrom2": 80.4, "formula": "As40Ga39Ir49Si44", "electron_barrier_eV": 0.75, "hole_barrier_eV": 0.48, "interface_energy_J_per_m2": 1.62, "rough_electron_barriers_at_the_semiconductors_upper_and_lower_faces_from_the_field_in_its_middle_eV": [0.66, 0.83], "k_mesh": [4, 4, 1], "largest_force_eV_per_angstrom": 0.079, "relaxation_settled": true, "thickest_mixed_layer_angstrom": 0.5, "contact_atoms": 93, "contact_atoms_over_3.6_angstrom_from_the_semiconductors": 65, "structure_from_the_learned_potential": {"lattice_angstrom": [[4.01, 8.019, 0.0], [-8.019, 4.01, 0.0], [-1.443, 2.128, 38.666]], "species": ["Ir", "Ir", "Ir", "Ir", "Ir", "Ir", "Ir", "Ir", "Si", "Si", "Si", "Si", "Si", "Si", "Si", "Si", "Ir", "Ir", "Ir", "Ir", "Ir", "Ir", "Ir", "Ir", "As", "As", "Ga", "Ga", "As", "As", "Ga", "As", "Ga", "As", "As", "As", "As", "As", "Ga", "Ga", "Ga", "Ga", "Ga", "As", "As", "As", "As", "As", "Ga", "Ga", "Ga", "Ga", "Ga", "As", "As", "As", "As", "As", "Ga", "Ga", "Ga", "Ga", "Ga", "As", "As", "As", "As", "As", "Ga", "Ga", "Ga", "Ga", "Ga", "As", "As", "As", "As", "As", "Ga", "Ga", "Ga", "Ga", "Ga", "As", "As", "As", "As", "As", "Ga", "Ga", "Ga", "Ga", "Ga", "As", "As", "As", "As", "As", "Ga", "Ir", "Ga", "Ga", "Ga", "Ga", "Si", "Si", "Si", "Si", "Ir", "Ir", "Ir", "Ir", "Ir", "Ir", "Ir", "Ir", "Si", "Si", "Si", "Si", "Si", "Si", "Si", "Si", "Ir", "Ir", "Ir", "Ir", "Ir", "Ir", "Ir", "Ir", "Si", "Si", "Si", "Si", "Si", "Si", "Si", "Si", "Ir", "Ir", "Ir", "Ir", "Ir", "Ir", "Ir", "Ir", "Si", "Si", "Si", "Si", "Si", "Si", "Si", "Si", "Ir", "Ir", "Ir", "Ir", "Ir", "Ir", "Ir", "Ir", "Si", "Si", "Si", "Si", "Si", "Si", "Si", "Si"], "cartesian_positions_angstrom": [[-1.145, 1.914, -15.263], [2.45, 5.858, -15.251], [-2.539, 10.833, -15.23], [-3.438, 3.896, -15.235], [-0.121, 8.97, -15.214], [-6.223, 6.883, -15.217], [-0.456, 4.937, -15.192], [-3.227, 7.903, -15.196], [3.487, 7.775, -14.236], [-5.45, 4.696, -14.193], [-2.438, 5.831, -14.195], [0.538, 6.868, -14.177], [-2.852, 2.424, -13.445], [-5.156, 8.33, -13.441], [-1.986, 9.245, -13.427], [0.054, 3.372, -13.394], [-2.873, 11.44, -12.482], [-0.926, 1.424, -12.486], [2.226, 6.437, -12.433], [0.117, 8.535, -12.427], [-6.02, 6.259, -12.412], [-3.527, 4.574, -12.424], [-3.221, 7.386, -12.394], [-0.598, 5.496, -12.38], [-4.742, 2.658, -11.433], [-3.826, 9.552, -11.24], [-1.641, 3.524, -11.098], [1.341, 4.457, -11.008], [-1.27, 7.244, -10.886], [-7.306, 5.062, -10.699], [1.861, 8.107, -10.658], [-4.259, 6.016, -10.613], [-2.119, 10.127, -9.373], [1.876, 4.779, -8.597], [-1.979, 3.176, -8.556], [-1.902, 7.874, -8.514], [-6.015, 4.256, -8.39], [2.04, 8.652, -8.323], [-4.198, 7.948, -7.31], [0.052, 3.91, -7.245], [-3.967, 3.885, -7.11], [0.043, 7.988, -7.008], [-7.957, 4.043, -6.955], [-4.024, 1.965, -5.609], [-3.996, 5.986, -5.764], [-4.014, 9.951, -5.723], [0.025, 2.052, -5.618], [-0.016, 5.927, -5.705], [2.005, 6.015, -4.253], [-2.005, 2.005, -4.253], [-2.005, 6.015, -4.253], [-2.005, 10.024, -4.253], [-6.015, 6.015, -4.253], [2.005, 8.019, -2.835], [-2.005, 4.01, -2.835], [-2.005, 8.019, -2.835], [-6.015, 4.01, -2.835], [2.005, 4.01, -2.835], [-4.01, 8.019, -1.418], [4.01, 8.019, -1.418], [0.0, 4.01, -1.418], [0.0, 8.019, -1.418], [-4.01, 4.01, -1.418], [-4.01, 10.024, 0.0], [0.0, 2.005, 0.0], [0.0, 6.015, 0.0], [-4.01, 2.005, 0.0], [-4.01, 6.015, 0.0], [-2.005, 6.015, 1.418], [-2.005, 10.024, 1.418], [-6.015, 6.015, 1.418], [2.005, 6.015, 1.418], [-2.005, 2.005, 1.418], [-2.005, 8.019, 2.835], [-6.015, 4.01, 2.835], [2.005, 4.01, 2.835], [2.005, 8.019, 2.835], [-2.005, 4.01, 2.835], [0.0, 4.01, 4.253], [0.0, 8.019, 4.253], [-4.01, 4.01, 4.253], [-4.01, 8.019, 4.253], [0.0, 0.0, 4.253], [0.018, 6.003, 5.703], [-4.031, 1.987, 5.7], [-3.999, 6.052, 5.656], [-4.004, 9.999, 5.649], [0.001, 2.017, 5.688], [-2.018, 6.022, 7.098], [-5.99, 6.053, 7.074], [-2.006, 1.968, 7.106], [-2.061, 9.923, 7.117], [2.07, 5.954, 7.097], [-5.846, 4.01, 8.333], [1.774, 7.919, 8.431], [-2.172, 3.996, 8.542], [-5.937, 8.001, 8.619], [-2.059, 8.053, 8.841], [-0.035, 4.588, 9.619], [-4.042, 4.034, 10.063], [-0.058, 7.176, 10.15], [-3.141, 6.256, 10.338], [2.92, 7.728, 10.476], [-6.465, 4.708, 10.524], [-5.492, 8.143, 11.149], [-2.555, 9.084, 11.246], [-3.697, 2.094, 11.3], [-0.753, 3.285, 11.635], [0.612, 5.141, 12.11], [-4.486, 10.058, 12.179], [-4.868, 6.055, 12.195], [0.98, 8.06, 12.258], [-5.685, 3.022, 12.289], [-1.832, 7.012, 12.316], [-0.068, 1.117, 12.309], [-2.817, 4.023, 12.429], [1.195, 2.953, 13.23], [-3.831, 7.923, 13.302], [-0.942, 8.952, 13.371], [-2.034, 1.92, 13.387], [-1.357, 5.345, 14.006], [1.638, 6.455, 13.985], [-3.457, 11.48, 14.029], [-4.472, 4.431, 14.142], [-1.526, 10.537, 15.102], [-4.441, 9.534, 15.052], [-2.46, 3.508, 15.151], [0.659, 4.528, 15.006], [-5.106, 6.563, 15.062], [-0.152, 1.546, 15.094], [-2.085, 7.558, 15.132], [0.855, 8.561, 15.119], [-6.201, 4.677, 16.115], [2.849, 7.654, 16.103], [-3.126, 5.649, 16.102], [-0.125, 6.607, 16.076], [-3.68, 2.153, 16.87], [-2.659, 9.146, 16.864], [-0.647, 3.153, 16.842], [-5.635, 8.144, 16.841], [-5.66, 3.046, 17.87], [-4.632, 10.057, 17.859], [-2.618, 4.054, 17.88], [0.415, 5.04, 17.835], [-4.931, 6.029, 17.868], [0.041, 1.013, 17.884], [-1.929, 7.034, 17.901], [1.039, 8.024, 17.88], [1.105, 2.908, 18.886], [-1.927, 1.921, 18.888], [-3.906, 7.936, 18.907], [-0.92, 8.954, 18.905], [-4.411, 4.431, 19.635], [-3.428, 11.443, 19.646], [-1.402, 5.433, 19.629], [1.589, 6.434, 19.632], [-1.452, 10.559, 20.654], [-4.473, 9.539, 20.659], [-2.431, 3.532, 20.637], [0.562, 4.521, 20.638], [-5.116, 6.566, 20.656], [-0.134, 1.533, 20.654], [-2.105, 7.574, 20.69], [0.864, 8.561, 20.651], [-6.167, 4.668, 21.693], [2.84, 7.64, 21.686], [-3.132, 5.655, 21.671], [-0.148, 6.622, 21.679], [-3.651, 2.149, 22.399], [-2.657, 9.211, 22.446], [-0.637, 3.086, 22.426], [-5.67, 8.129, 22.44]]}, "structure_relaxed_in_r2scan": {"lattice_angstrom": [[4.01, 8.019, 0.0], [-8.019, 4.01, 0.0], [-1.408, 2.105, 38.652]], "species": ["Ir", "Ir", "Ir", "Ir", "Ir", "Ir", "Ir", "Ir", "Si", "Si", "Si", "Si", "Si", "Si", "Si", "Si", "Ir", "Ir", "Ir", "Ir", "Ir", "Ir", "Ir", "Ir", "As", "As", "Ga", "Ga", "As", "As", "Ga", "As", "Ga", "As", "As", "As", "As", "As", "Ga", "Ga", "Ga", "Ga", "Ga", "As", "As", "As", "As", "As", "Ga", "Ga", "Ga", "Ga", "Ga", "As", "As", "As", "As", "As", "Ga", "Ga", "Ga", "Ga", "Ga", "As", "As", "As", "As", "As", "Ga", "Ga", "Ga", "Ga", "Ga", "As", "As", "As", "As", "As", "Ga", "Ga", "Ga", "Ga", "Ga", "As", "As", "As", "As", "As", "Ga", "Ga", "Ga", "Ga", "Ga", "As", "As", "As", "As", "As", "Ga", "Ir", "Ga", "Ga", "Ga", "Ga", "Si", "Si", "Si", "Si", "Ir", "Ir", "Ir", "Ir", "Ir", "Ir", "Ir", "Ir", "Si", "Si", "Si", "Si", "Si", "Si", "Si", "Si", "Ir", "Ir", "Ir", "Ir", "Ir", "Ir", "Ir", "Ir", "Si", "Si", "Si", "Si", "Si", "Si", "Si", "Si", "Ir", "Ir", "Ir", "Ir", "Ir", "Ir", "Ir", "Ir", "Si", "Si", "Si", "Si", "Si", "Si", "Si", "Si", "Ir", "Ir", "Ir", "Ir", "Ir", "Ir", "Ir", "Ir", "Si", "Si", "Si", "Si", "Si", "Si", "Si", "Si"], "cartesian_positions_angstrom": [[-1.17, 1.959, -15.245], [2.433, 5.885, -15.25], [-2.62, 10.822, -15.233], [-3.464, 3.935, -15.222], [-0.094, 9.045, -15.194], [-6.284, 6.896, -15.192], [-0.467, 4.999, -15.169], [-3.302, 7.918, -15.183], [3.458, 7.81, -14.214], [-5.504, 4.693, -14.186], [-2.48, 5.858, -14.195], [0.524, 6.912, -14.166], [-2.894, 2.447, -13.44], [-5.154, 8.303, -13.435], [-2.016, 9.271, -13.434], [0.019, 3.382, -13.417], [-2.907, 11.442, -12.47], [-0.966, 1.476, -12.471], [2.21, 6.405, -12.429], [0.1, 8.552, -12.42], [-6.094, 6.259, -12.361], [-3.57, 4.58, -12.408], [-3.2, 7.391, -12.376], [-0.625, 5.486, -12.371], [-4.768, 2.659, -11.4], [-3.841, 9.548, -11.196], [-1.692, 3.529, -11.087], [1.318, 4.436, -11.016], [-1.264, 7.246, -10.852], [-7.381, 5.059, -10.645], [1.853, 8.102, -10.658], [-4.311, 6.054, -10.599], [-2.092, 10.119, -9.35], [1.876, 4.807, -8.597], [-1.964, 3.177, -8.536], [-1.897, 7.862, -8.489], [-5.964, 4.257, -8.382], [2.063, 8.671, -8.317], [-4.222, 7.95, -7.296], [0.069, 3.922, -7.225], [-3.941, 3.878, -7.091], [0.076, 7.997, -7.012], [-7.926, 4.052, -6.965], [-4.024, 1.964, -5.598], [-3.988, 5.983, -5.746], [-4.009, 9.957, -5.722], [0.026, 2.054, -5.61], [-0.015, 5.936, -5.695], [2.005, 6.015, -4.253], [-2.005, 2.005, -4.253], [-2.005, 6.015, -4.253], [-2.005, 10.024, -4.253], [-6.015, 6.015, -4.253], [2.005, 8.019, -2.835], [-2.005, 4.01, -2.835], [-2.005, 8.019, -2.835], [-6.015, 4.01, -2.835], [2.005, 4.01, -2.835], [-4.01, 8.019, -1.418], [4.01, 8.019, -1.418], [0.0, 4.01, -1.418], [0.0, 8.019, -1.418], [-4.01, 4.01, -1.418], [-4.01, 10.024, 0.0], [0.0, 2.005, 0.0], [0.0, 6.015, 0.0], [-4.01, 2.005, 0.0], [-4.01, 6.015, 0.0], [-2.005, 6.015, 1.418], [-2.005, 10.024, 1.418], [-6.015, 6.015, 1.418], [2.005, 6.015, 1.418], [-2.005, 2.005, 1.418], [-2.005, 8.019, 2.835], [-6.015, 4.01, 2.835], [2.005, 4.01, 2.835], [2.005, 8.019, 2.835], [-2.005, 4.01, 2.835], [0.0, 4.01, 4.253], [0.0, 8.019, 4.253], [-4.01, 4.01, 4.253], [-4.01, 8.019, 4.253], [0.0, 0.0, 4.253], [0.018, 6.007, 5.697], [-4.024, 1.995, 5.684], [-4.012, 6.049, 5.659], [-3.983, 10.008, 5.636], [-0.005, 2.016, 5.689], [-2.027, 5.983, 7.09], [-6.003, 6.046, 7.086], [-2.02, 1.967, 7.107], [-2.032, 9.933, 7.106], [2.083, 5.959, 7.066], [-5.87, 4.013, 8.338], [1.775, 7.905, 8.426], [-2.159, 3.982, 8.557], [-5.906, 8.016, 8.602], [-2.103, 8.125, 8.85], [0.01, 4.586, 9.605], [-4.066, 4.032, 10.073], [-0.097, 7.264, 10.167], [-3.096, 6.218, 10.423], [2.918, 7.691, 10.487], [-6.498, 4.694, 10.524], [-5.477, 8.124, 11.138], [-2.559, 9.057, 11.207], [-3.682, 2.099, 11.295], [-0.785, 3.277, 11.638], [0.603, 5.102, 12.078], [-4.481, 10.009, 12.198], [-4.906, 6.041, 12.191], [1.007, 8.069, 12.256], [-5.668, 2.99, 12.283], [-1.76, 7.023, 12.318], [-0.098, 1.132, 12.31], [-2.826, 4.023, 12.435], [1.19, 2.94, 13.24], [-3.8, 7.876, 13.297], [-0.919, 8.964, 13.376], [-2.048, 1.937, 13.402], [-1.348, 5.341, 14.031], [1.661, 6.441, 13.976], [-3.467, 11.49, 14.02], [-4.488, 4.418, 14.154], [-1.567, 10.529, 15.108], [-4.419, 9.522, 15.066], [-2.47, 3.511, 15.164], [0.697, 4.526, 15.004], [-5.093, 6.564, 15.049], [-0.206, 1.537, 15.098], [-2.032, 7.556, 15.122], [0.857, 8.561, 15.104], [-6.219, 4.692, 16.107], [2.846, 7.629, 16.112], [-3.117, 5.656, 16.092], [-0.098, 6.59, 16.084], [-3.689, 2.159, 16.873], [-2.651, 9.13, 16.866], [-0.653, 3.15, 16.852], [-5.62, 8.126, 16.846], [-5.681, 3.054, 17.881], [-4.622, 10.046, 17.875], [-2.622, 4.066, 17.894], [0.436, 5.028, 17.844], [-4.913, 6.022, 17.854], [0.012, 0.992, 17.877], [-1.89, 7.03, 17.892], [1.035, 8.008, 17.864], [1.107, 2.879, 18.878], [-1.939, 1.924, 18.878], [-3.887, 7.918, 18.91], [-0.918, 8.965, 18.905], [-4.414, 4.431, 19.642], [-3.427, 11.43, 19.655], [-1.397, 5.428, 19.635], [1.592, 6.413, 19.633], [-1.438, 10.554, 20.668], [-4.469, 9.515, 20.673], [-2.427, 3.522, 20.648], [0.561, 4.494, 20.653], [-5.118, 6.56, 20.649], [-0.156, 1.512, 20.645], [-2.078, 7.587, 20.689], [0.868, 8.55, 20.633], [-6.178, 4.673, 21.696], [2.839, 7.612, 21.674], [-3.13, 5.669, 21.659], [-0.138, 6.611, 21.681], [-3.63, 2.141, 22.391], [-2.654, 9.246, 22.464], [-0.641, 3.066, 22.424], [-5.68, 8.112, 22.452]]}}, {"contact_face": "(001)", "contact_strains_percent": [4.5, 2.3], "area_angstrom2": 96.5, "formula": "As48Ga53Ir40Si37", "electron_barrier_eV": 0.6, "hole_barrier_eV": 0.63, "interface_energy_J_per_m2": 1.56, "k_mesh": [6, 2, 1], "largest_force_eV_per_angstrom": 0.107, "relaxation_settled": true, "thickest_mixed_layer_angstrom": 0.5, "contact_atoms": 77, "contact_atoms_over_3.6_angstrom_from_the_semiconductors": 40, "structure_from_the_learned_potential": {"lattice_angstrom": [[4.01, 4.01, 0.0], [-12.029, 12.029, 0.0], [3.511, -0.13, 35.437]], "species": ["Si", "Si", "Si", "Si", "Si", "Si", "Si", "Si", "Si", "Si", "Ir", "Ir", "Ir", "Ir", "Ir", "Ir", "Ir", "Ir", "Ir", "Ir", "Si", "Si", "Si", "Si", "Ga", "Ga", "Ga", "Ga", "Ga", "As", "As", "As", "As", "As", "As", "Ga", "Ga", "Ga", "Ga", "Ga", "Ga", "As", "As", "As", "As", "As", "As", "Ga", "Ga", "Ga", "Ga", "Ga", "Ga", "As", "As", "As", "As", "As", "As", "Ga", "Ga", "Ga", "Ga", "Ga", "Ga", "As", "As", "As", "As", "As", "As", "Ga", "Ga", "Ga", "Ga", "Ga", "Ga", "As", "As", "As", "As", "As", "As", "Ga", "Ga", "Ga", "Ga", "Ga", "Ga", "As", "As", "As", "As", "As", "As", "Ga", "Ga", "Ga", "Ga", "Ga", "Ga", "As", "As", "As", "As", "As", "As", "Ga", "Ga", "Ga", "Ga", "Ga", "Ga", "As", "As", "As", "As", "As", "As", "Ga", "Ga", "Ga", "Ga", "Ga", "Si", "Ga", "Si", "Si", "Ir", "Ir", "Ir", "Ir", "Ir", "Ir", "Ir", "Ir", "Ir", "Ir", "Si", "Si", "Si", "Si", "Si", "Si", "Si", "Si", "Si", "Si", "Ir", "Ir", "Ir", "Ir", "Ir", "Ir", "Ir", "Ir", "Ir", "Ir", "Si", "Si", "Si", "Si", "Si", "Si", "Si", "Si", "Si", "Si", "Ir", "Ir", "Ir", "Ir", "Ir", "Ir", "Ir", "Ir", "Ir", "Ir"], "cartesian_positions_angstrom": [[-4.07, 12.0, -16.897], [-1.757, 9.639, -16.568], [2.926, 4.829, -16.577], [-6.831, 14.397, -16.425], [0.484, 7.254, -16.371], [-9.436, 14.038, -15.692], [-7.529, 11.676, -15.5], [-2.238, 6.753, -15.5], [0.277, 4.591, -15.594], [-4.471, 9.408, -15.728], [0.174, 2.111, -14.947], [-6.913, 9.169, -14.991], [-4.712, 7.088, -14.833], [-1.937, 4.335, -14.674], [-9.765, 11.882, -14.612], [-5.295, 11.649, -14.836], [-2.38, 8.877, -14.387], [2.264, 3.908, -14.362], [-7.496, 13.746, -14.222], [-0.274, 6.746, -14.135], [-2.03, 2.125, -13.908], [-3.129, 11.04, -13.91], [-8.958, 9.779, -13.822], [-4.01, 5.082, -13.653], [-11.691, 12.261, -12.99], [0.045, 3.842, -12.845], [-6.031, 10.252, -12.949], [-3.85, 7.854, -12.61], [-8.61, 12.25, -12.442], [-0.021, 5.972, -11.577], [-3.885, 10.091, -11.532], [-3.913, 5.834, -11.331], [-8.158, 10.078, -11.413], [-8.05, 14.296, -11.324], [0.048, 1.957, -11.264], [1.94, 5.995, -10.029], [-1.887, 5.915, -9.976], [-5.953, 10.066, -9.973], [-5.926, 5.929, -9.942], [-6.111, 14.066, -9.858], [1.978, 2.087, -9.828], [-5.999, 8.005, -8.601], [-1.992, 3.954, -8.528], [-2.001, 7.944, -8.545], [-6.031, 12.032, -8.514], [1.983, 4.079, -8.466], [-10.011, 12.063, -8.47], [-4.004, 8.002, -7.118], [-4.002, 4.005, -7.112], [-7.998, 8.01, -7.122], [-0.023, 4.002, -7.071], [4.003, 4.04, -7.074], [-8.022, 12.025, -7.053], [-8.013, 10.002, -5.679], [-8.016, 14.044, -5.672], [-4.015, 6.008, -5.688], [-4.005, 10.015, -5.7], [0.002, 2.011, -5.65], [-0.008, 6.019, -5.674], [-6.015, 6.015, -4.253], [-6.015, 10.024, -4.253], [-2.005, 2.005, -4.253], [-2.005, 6.015, -4.253], [-10.024, 10.024, -4.253], [-10.024, 14.034, -4.253], [-6.015, 8.019, -2.835], [-6.015, 12.029, -2.835], [-2.005, 4.01, -2.835], [-2.005, 8.019, -2.835], [-10.024, 12.029, -2.835], [2.005, 4.01, -2.835], [-4.01, 4.01, -1.418], [-4.01, 8.019, -1.418], [0.0, 0.0, -1.418], [0.0, 4.01, -1.418], [-8.019, 8.019, -1.418], [-8.019, 12.029, -1.418], [-4.01, 6.015, 0.0], [-4.01, 10.024, 0.0], [0.0, 2.005, 0.0], [0.0, 6.015, 0.0], [-8.019, 10.024, 0.0], [-8.019, 14.034, 0.0], [-2.005, 2.005, 1.418], [-2.005, 6.015, 1.418], [-10.024, 10.024, 1.418], [2.005, 2.005, 1.418], [-6.015, 6.015, 1.418], [-6.015, 10.024, 1.418], [-2.005, 4.01, 2.835], [-2.005, 8.019, 2.835], [-10.024, 12.029, 2.835], [2.005, 4.01, 2.835], [-6.015, 8.019, 2.835], [-6.015, 12.029, 2.835], [0.0, 0.0, 4.253], [0.0, 4.01, 4.253], [-8.019, 8.019, 4.253], [-8.019, 12.029, 4.253], [-4.01, 4.01, 4.253], [-4.01, 8.019, 4.253], [-0.011, 2.018, 5.674], [0.017, 5.974, 5.604], [-7.961, 10.052, 5.734], [-8.061, 14.056, 5.707], [-4.034, 6.006, 5.656], [-4.019, 10.021, 5.737], [-1.994, 5.762, 6.955], [-1.99, 9.804, 7.096], [-10.031, 10.288, 7.052], [1.986, 5.994, 7.058], [-5.966, 10.122, 7.241], [1.937, 2.035, 7.176], [-1.747, 7.697, 8.289], [-6.062, 12.293, 8.382], [-2.326, 3.896, 8.518], [1.921, 4.1, 8.562], [-10.259, 12.096, 8.706], [-5.822, 6.924, 9.375], [-5.755, 9.496, 9.614], [-0.24, 4.326, 9.631], [-8.073, 12.068, 9.77], [-3.367, 7.31, 9.938], [-0.354, 7.558, 10.4], [-5.239, 12.407, 10.626], [-7.43, 14.858, 10.749], [2.133, 4.872, 10.895], [-2.88, 9.792, 11.23], [-1.872, 3.339, 11.326], [-6.93, 8.271, 11.527], [-9.041, 10.582, 11.593], [-4.428, 5.84, 11.62], [0.441, 1.201, 11.611], [-5.005, 10.409, 11.866], [-0.002, 5.528, 11.82], [-7.199, 12.686, 12.052], [-2.315, 7.767, 12.191], [2.593, 2.958, 12.164], [-9.64, 12.574, 12.834], [-4.866, 7.855, 12.854], [-2.367, 5.301, 12.74], [0.085, 3.185, 12.746], [-7.244, 10.168, 12.977], [-2.617, 2.7, 13.52], [-0.26, 0.391, 13.702], [-3.57, 11.54, 13.744], [-5.949, 13.928, 13.798], [-1.016, 9.103, 13.851], [-5.95, 11.458, 14.503], [-8.42, 13.818, 14.608], [1.243, 4.374, 14.451], [-1.006, 6.544, 14.458], [-3.71, 9.106, 14.534], [-7.964, 9.452, 15.18], [-10.454, 11.859, 15.063], [-0.73, 2.327, 15.027], [-2.992, 4.545, 14.973], [-5.672, 7.051, 15.09], [-7.902, 11.946, 15.906], [1.73, 2.449, 15.88], [-0.613, 4.719, 15.933], [-2.94, 7.168, 15.727], [-5.579, 9.513, 15.94], [-5.293, 12.188, 16.728], [-7.694, 14.611, 16.809], [2.02, 5.085, 16.692], [-0.274, 7.334, 16.64], [-2.879, 9.807, 16.793], [-9.228, 10.703, 17.591], [0.461, 1.247, 17.664], [-1.889, 3.5, 17.592], [-4.108, 5.816, 17.453], [-6.79, 8.282, 17.786], [-7.161, 12.628, 18.131], [2.462, 3.255, 18.07], [0.136, 5.486, 18.196], [-2.138, 7.901, 17.977], [-4.865, 10.316, 18.124]]}, "structure_relaxed_in_r2scan": {"lattice_angstrom": [[4.01, 4.01, 0.0], [-12.029, 12.029, 0.0], [3.519, -0.115, 35.35]], "species": ["Si", "Si", "Si", "Si", "Si", "Si", "Si", "Si", "Si", "Si", "Ir", "Ir", "Ir", "Ir", "Ir", "Ir", "Ir", "Ir", "Ir", "Ir", "Si", "Si", "Si", "Si", "Ga", "Ga", "Ga", "Ga", "Ga", "As", "As", "As", "As", "As", "As", "Ga", "Ga", "Ga", "Ga", "Ga", "Ga", "As", "As", "As", "As", "As", "As", "Ga", "Ga", "Ga", "Ga", "Ga", "Ga", "As", "As", "As", "As", "As", "As", "Ga", "Ga", "Ga", "Ga", "Ga", "Ga", "As", "As", "As", "As", "As", "As", "Ga", "Ga", "Ga", "Ga", "Ga", "Ga", "As", "As", "As", "As", "As", "As", "Ga", "Ga", "Ga", "Ga", "Ga", "Ga", "As", "As", "As", "As", "As", "As", "Ga", "Ga", "Ga", "Ga", "Ga", "Ga", "As", "As", "As", "As", "As", "As", "Ga", "Ga", "Ga", "Ga", "Ga", "Ga", "As", "As", "As", "As", "As", "As", "Ga", "Ga", "Ga", "Ga", "Ga", "Si", "Ga", "Si", "Si", "Ir", "Ir", "Ir", "Ir", "Ir", "Ir", "Ir", "Ir", "Ir", "Ir", "Si", "Si", "Si", "Si", "Si", "Si", "Si", "Si", "Si", "Si", "Ir", "Ir", "Ir", "Ir", "Ir", "Ir", "Ir", "Ir", "Ir", "Ir", "Si", "Si", "Si", "Si", "Si", "Si", "Si", "Si", "Si", "Si", "Ir", "Ir", "Ir", "Ir", "Ir", "Ir", "Ir", "Ir", "Ir", "Ir"], "cartesian_positions_angstrom": [[-4.11, 11.943, -16.866], [-1.786, 9.658, -16.496], [2.876, 4.836, -16.631], [-6.882, 14.384, -16.449], [0.444, 7.256, -16.328], [-9.485, 14.031, -15.711], [-7.574, 11.651, -15.468], [-2.327, 6.716, -15.371], [0.253, 4.562, -15.588], [-4.522, 9.406, -15.697], [0.139, 2.057, -14.987], [-6.968, 9.144, -14.998], [-4.762, 7.122, -14.77], [-1.921, 4.336, -14.635], [-9.811, 11.864, -14.632], [-5.356, 11.612, -14.812], [-2.376, 8.882, -14.321], [2.229, 3.885, -14.348], [-7.579, 13.752, -14.235], [-0.301, 6.779, -14.12], [-2.083, 2.1, -13.993], [-3.159, 11.048, -13.887], [-9.049, 9.757, -13.867], [-4.014, 5.102, -13.621], [-11.705, 12.31, -12.985], [-0.009, 3.879, -12.837], [-6.052, 10.154, -12.958], [-3.905, 7.894, -12.567], [-8.633, 12.271, -12.467], [0.006, 6.006, -11.539], [-3.868, 10.167, -11.518], [-3.886, 5.858, -11.299], [-8.178, 10.088, -11.441], [-8.048, 14.319, -11.326], [0.066, 1.988, -11.242], [1.953, 5.99, -10.021], [-1.848, 5.91, -9.953], [-5.988, 10.071, -9.95], [-5.917, 5.928, -9.934], [-6.112, 14.09, -9.858], [2.004, 2.097, -9.83], [-5.984, 8.001, -8.586], [-1.98, 3.948, -8.507], [-1.983, 7.946, -8.529], [-6.025, 12.051, -8.505], [1.997, 4.078, -8.449], [-10.009, 12.077, -8.46], [-3.984, 8.01, -7.112], [-3.986, 4.005, -7.103], [-7.991, 8.012, -7.12], [-0.01, 4.0, -7.064], [4.008, 4.043, -7.066], [-8.022, 12.028, -7.053], [-8.012, 10.006, -5.677], [-8.013, 14.047, -5.666], [-4.014, 6.013, -5.682], [-4.004, 10.02, -5.693], [0.005, 2.013, -5.64], [-0.005, 6.019, -5.666], [-6.015, 6.015, -4.253], [-6.015, 10.024, -4.253], [-2.005, 2.005, -4.253], [-2.005, 6.015, -4.253], [-10.024, 10.024, -4.253], [-10.024, 14.034, -4.253], [-6.015, 8.019, -2.835], [-6.015, 12.029, -2.835], [-2.005, 4.01, -2.835], [-2.005, 8.019, -2.835], [-10.024, 12.029, -2.835], [2.005, 4.01, -2.835], [-4.01, 4.01, -1.418], [-4.01, 8.019, -1.418], [0.0, 0.0, -1.418], [0.0, 4.01, -1.418], [-8.019, 8.019, -1.418], [-8.019, 12.029, -1.418], [-4.01, 6.015, 0.0], [-4.01, 10.024, 0.0], [0.0, 2.005, 0.0], [0.0, 6.015, 0.0], [-8.019, 10.024, 0.0], [-8.019, 14.034, 0.0], [-2.005, 2.005, 1.418], [-2.005, 6.015, 1.418], [-10.024, 10.024, 1.418], [2.005, 2.005, 1.418], [-6.015, 6.015, 1.418], [-6.015, 10.024, 1.418], [-2.005, 4.01, 2.835], [-2.005, 8.019, 2.835], [-10.024, 12.029, 2.835], [2.005, 4.01, 2.835], [-6.015, 8.019, 2.835], [-6.015, 12.029, 2.835], [0.0, 0.0, 4.253], [0.0, 4.01, 4.253], [-8.019, 8.019, 4.253], [-8.019, 12.029, 4.253], [-4.01, 4.01, 4.253], [-4.01, 8.019, 4.253], [0.046, 2.015, 5.669], [0.029, 5.98, 5.587], [-7.968, 10.053, 5.725], [-8.026, 14.056, 5.694], [-4.013, 6.009, 5.658], [-4.006, 10.02, 5.726], [-1.966, 5.788, 6.968], [-1.976, 9.829, 7.104], [-10.02, 10.328, 7.088], [2.016, 6.02, 7.004], [-5.97, 10.094, 7.228], [2.016, 1.974, 7.182], [-1.722, 7.721, 8.297], [-6.087, 12.276, 8.322], [-2.336, 3.896, 8.479], [1.907, 4.107, 8.456], [-10.316, 12.117, 8.755], [-5.793, 6.924, 9.39], [-5.73, 9.466, 9.601], [-0.228, 4.333, 9.577], [-8.09, 12.093, 9.745], [-3.38, 7.372, 9.936], [-0.38, 7.488, 10.424], [-5.239, 12.339, 10.558], [-7.602, 14.824, 11.091], [2.24, 5.014, 10.65], [-2.843, 9.791, 11.264], [-1.924, 3.38, 11.217], [-6.954, 8.276, 11.478], [-9.088, 10.525, 11.516], [-4.373, 5.818, 11.6], [0.393, 1.278, 11.649], [-4.995, 10.355, 11.861], [0.08, 5.413, 11.815], [-7.158, 12.573, 12.02], [-2.252, 7.734, 12.16], [2.26, 3.256, 12.163], [-9.639, 12.611, 12.736], [-4.922, 7.806, 12.798], [-2.352, 5.325, 12.757], [-0.108, 3.183, 12.853], [-7.292, 10.154, 12.918], [-2.663, 2.73, 13.455], [-0.36, 0.424, 13.741], [-3.612, 11.535, 13.706], [-5.989, 13.919, 13.749], [-1.012, 9.073, 13.835], [-5.991, 11.424, 14.463], [-8.478, 13.859, 14.472], [1.139, 4.496, 14.492], [-0.952, 6.547, 14.412], [-3.751, 9.059, 14.475], [-8.024, 9.447, 15.108], [-10.497, 11.863, 15.016], [-0.813, 2.422, 15.037], [-2.967, 4.561, 14.975], [-5.731, 7.023, 15.048], [-7.95, 11.972, 15.804], [1.675, 2.476, 15.815], [-0.691, 4.75, 15.986], [-2.944, 7.141, 15.693], [-5.618, 9.498, 15.873], [-5.324, 12.176, 16.649], [-7.752, 14.62, 16.731], [1.978, 5.11, 16.681], [-0.303, 7.354, 16.616], [-2.941, 9.79, 16.733], [-9.257, 10.711, 17.502], [0.369, 1.273, 17.58], [-1.967, 3.515, 17.595], [-4.083, 5.757, 17.401], [-6.791, 8.262, 17.713], [-7.178, 12.625, 18.024], [2.392, 3.253, 18.025], [0.096, 5.471, 18.197], [-2.178, 7.907, 17.933], [-4.912, 10.329, 18.074]]}}], "notes_on_the_results": {"notes": ["the chemical potentials given are in the middle of the range that the two crystals allow; the search could add or remove atoms at those, as if from a reservoir, and the interface energy includes what that gained; had the two crystals been their only source, with pure elements left over, the same cells would give about 1.9 J/m², or less if those elements reacted in turn", "the learned potential has this contact's own cell up to 5% from r²SCAN's, so its choice of cells, and the strain energy that the interface energy rests on, are less sure", "the calculated gap is 0.2 to 0.4 eV narrower than the measured one"]}, "run_times": ["structure search with the learned potential PET-MAD, 4 runs (153 to 178 atoms): 809 to 1,258 s each on 16 vCPUs (AMD EPYC).", "r²SCAN relaxation in our DFT code, 3 runs (153 to 178 atoms): 233 to 483 s each on 16 vCPUs (AMD EPYC).", "r²SCAN single point in our DFT code (153 atoms): 1,540 s on 16 vCPUs (AMD EPYC).", "r²SCAN single point in our DFT code, 2 runs (172 to 178 atoms): 164 to 228 s each on 60 vCPUs (AMD EPYC)."]}